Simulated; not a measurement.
{"formula": "RbTlY2S4", "space_group": "P-6m2", "property": "band gap", "method": {"name": "HSE06, without phonons or spin–orbit coupling, but for the values that name the coupling", "program": "dft", "known_error": "In our tests on 56 compounds of Tl, Pb or Bi, HSE06 without spin–orbit coupling missed the measured gap by 0.5 eV on average, and was usually too wide."}, "notes": ["The change that spin–orbit coupling makes to the gap is from HSE06 made self-consistent with it.", "In our tests on 16 gaps under 4 eV, HSE06 with the coupling was 0.2 eV narrower than measured on average, and it can be 1 eV narrower in an ionic crystal."], "values": {"band_gap_eV": 2.79, "gap_type": "indirect", "valence_top_at": "A", "conduction_bottom_at": "M", "least_direct_gap_eV": 3.66, "least_direct_gap_at": "L", "band_gap_with_spin_orbit_eV": 2.48, "least_direct_gap_with_spin_orbit_eV": 3.58}, "structure": {"cell": {"a": 4.014, "c": 15.087}, "sites": [["Rb", "1a", 0, 0, 0], ["Tl", "1d", "1/3", "2/3", 0.5], ["Y", "2i", "2/3", "1/3", 0.2535], ["S", "2g", 0, 0, 0.3518], ["S", "2h", "1/3", "2/3", 0.1547]], "relaxed_in": "r²SCAN+rVV10", "starting_structure": "a calculated one from the Open Quantum Materials Database"}, "ground_state": {"method": "r²SCAN+rVV10", "program": "dft", "energy_above_hull_meV_per_atom": 1, "band_gap_eV": 2.29, "band_gap_with_spin_orbit_eV": 2.04, "magnetic_order": "none"}, "run_times": {"this_property": ["HSE06 single point with band energies, 2 runs (8 atoms): 10 s (32 k-points, bands at 1 k-point) and 29 s (72 k-points, bands at 2 k-points) on 16 vCPUs (Intel Xeon).", "HSE06+SOC single point with band energies (8 atoms, 32 k-points, bands at 1 k-point): 74 s on 16 vCPUs (Intel Xeon).", "Together these used 30 vCPU-minutes."]}}